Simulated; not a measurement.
{"material": "A free film of cubic (fluorite, Fm-3m) CeO2 with (100) faces, 3 layers of cations thick, at its crystal's own lattice, bare", "series": ["A free film of cubic (fluorite, Fm-3m) CeO2 with (100) faces, at its crystal's own lattice, bare. What changes is the thickness."], "method": "Plane-wave PAW DFT in VASP 6.6.1, with static nuclei and a 600 eV cutoff, on a neutral periodic film of Ce6O12 with 14 Å of vacuum and a dipole correction. It was cut from the crystal's r²SCAN+rVV10 structure (indexed on a cell of 5.427, 5.427 and 5.427 Å at 90.0°, 90.0° and 90.0°), with a face of 5.427 × 5.427 Å at 90.0°. Energies are on a 2×2 k-mesh that is shifted off Γ. Levels are on a 2×2 one with Γ, which can miss a band's edge, and so are HSE06's energies, as differences from r²SCAN+rVV10's. One-shot HSE06 is HSE06's energy and levels on r²SCAN+rVV10's orbitals, without self-consistency. There is no vibrational energy, substrate or electrode. The learned potential PET-MAD, with an electrostatic term of ours, relaxed 184 arrangements of a face on 1 cut between the layers of cations, with the inside held, and then 26 whole films. It also relaxed 3 starts made from the forms that like films take at another thickness or strain, in a smaller cell or in a like compound. With steps from PET-MAD, r²SCAN+rVV10 relaxed 1 structure. No larger cell was searched, and no other phase unless this film or a like one fell into it. Every atom was free, with no symmetry. The other functionals' values are single points on that structure and on its crystal's. By our own marks, a film keeps its phase if at most a twentieth of its middle layers' bonds break, as few are new, and as vectors they lie within 0.35 Å of the crystal's on average. A bond that moves by over 1.2 Å counts as broken.", "known_errors": ["r²SCAN+rVV10's bare surface energies, as means over Wulff shapes, against 17 measured on oxides, nearly all by calorimetry on powders: 28% off on average (our mark is 25%), and 7 are too large in size; the changes between them are 79% off (mark 50%), and 37 of 49 go the right way. This missed our marks. The measurements disagree too: monoclinic ZrO2 has 3.45 J/m² by its heat of solution (Radha et al., 2009), and 1.93 by that of adsorbing water (Drazin and Castro, 2015).", "r²SCAN+rVV10's shifts of the outer atoms, against 18 from diffraction on TiO2, Al2O3, MgO and ZnO: 64% off on average (our mark is 40%), and 12 are too large in size; 16 of 18 have the right sign. This missed our marks.", "The crystals' ionisation energies in HSE06, one-shot or self-consistent, against 9 from photoemission on oxides and GaN: 7% off on average (our mark is 10%), and 3 are too large in size; the changes between them are 71% off (mark 50%), and 24 of 27 go the right way. This missed our marks.", "A search with twice the effort, from another seed, found a lower form, by over 0.02 J/m², in 0 of 40 bare films that keep their phase. The largest gain was 0.00 J/m², or 0% of their mean surface energy.", "The records give the forms so found, but a film with no such start may have missed as much.", "In PBEsol, Quantum ESPRESSO's energies for each area differ from VASP's by 1.1% on average, in 82 of our bare films.", "On average over the 20 of our bare CeO2 films that had both, one-shot HSE06 differs from self-consistent HSE06 by 1.1% in the energy for each area, -0.05 eV (-0.7%) in the ionisation energy and +1.02 eV (+32.1%) in the gap."], "thickness_at_the_crystal's_density_nm": 0.81, "r²SCAN+rVV10_phase": "Of the 32 bonds that its middle has as cut, it has broken 0, and it has made 0 new. As vectors they lie 0.28 Å from the crystal's. The coordination there is 6.7. So it keeps its phase.", "energies": {"about": "The film's energy over that of its crystal, for the area of its two faces, so it's their mean.", "surface_energy_J_per_m2": {"r²SCAN+rVV10": 1.834, "r²SCAN": 1.596, "PBEsol": 1.565, "LDA": 1.837, "one-shot HSE06": 1.405, "HSE06": 1.425, "spread_as_percent_of_the_main_value": 24}, "the_compound's_usual_phase": "cubic (fluorite, Fm-3m)", "the_film's_energy_over_that_phase's_crystal_meV_per_cation": {"r²SCAN+rVV10": 1124.0, "r²SCAN": 977.6, "PBEsol": 958.8, "LDA": 1125.7, "one-shot HSE06": 860.9, "HSE06": 873.2}}, "r²SCAN+rVV10_stress": {"about": "The film's stress beyond its crystal's, as the mean of its two faces. It's positive where a face would shrink, and x is along the cell's first axis.", "surface_stress_N_per_m": {"xx": 0.84, "yy": 0.84, "xy": 0.0}}, "levels_eV": {"the_top's_vacuum_over_the_bottom's": {"r²SCAN+rVV10": 0.0, "r²SCAN": 0.0, "PBEsol": 0.0, "LDA": 0.0, "HSE06": 0.0}, "about_the_edges": "Against the vacuum beside each face. The film's own edges are its last filled and first empty levels, wherever in the film they lie. The crystal's edges are those of the bulk, placed by the mean potential at the middle layers' cations, so they leave out surface states and confinement.", "the_film's_own_edges": {"r²SCAN+rVV10": {"top": {"ionisation_energy": 7.07, "electron_affinity": 5.17}, "bottom": {"ionisation_energy": 7.07, "electron_affinity": 5.17}, "gap": 1.9}, "one-shot HSE06": {"top": {"ionisation_energy": 7.66, "electron_affinity": 3.38}, "bottom": {"ionisation_energy": 7.65, "electron_affinity": 3.38}, "gap": 4.28}, "HSE06": {"top": {"ionisation_energy": 7.76, "electron_affinity": 4.47}, "bottom": {"ionisation_energy": 7.76, "electron_affinity": 4.47}, "gap": 3.29}}, "the_crystal's_edges": {"r²SCAN+rVV10": {"top": {"ionisation_energy": 7.48, "electron_affinity": 5.29}, "bottom": {"ionisation_energy": 7.48, "electron_affinity": 5.29}, "gap": 2.19}, "one-shot HSE06": {"top": {"ionisation_energy": 8.03, "electron_affinity": 3.57}, "bottom": {"ionisation_energy": 8.03, "electron_affinity": 3.57}, "gap": 4.46}, "HSE06": {"top": {"ionisation_energy": 8.19, "electron_affinity": 4.68}, "bottom": {"ionisation_energy": 8.19, "electron_affinity": 4.68}, "gap": 3.51}}}, "r²SCAN+rVV10_structure": {"about": "Coordinations are Hoppe's effective ones, with their weighted bond lengths. An anion's charge is Bader's, with its hydrogens'. A face's anions are those down to 1.2 Å under its outer layer of cations.", "space_group_within_0.05_A": "P-4m2", "its_cut_leaves_two_like_faces": true, "the_crystal": {"coordination": 8.0, "bond_A": 2.35, "bader_charge_e": 2.38, "anions": ["8 O on 4 cations at 2.35 Å, -1.19 e"]}, "layers_of_cations_from_the_top": {"coordination": [5.1, 6.7, 5.1], "bond_A": [2.227, 2.305, 2.227], "bader_charge_e": [2.33, 2.38, 2.33]}, "spacings_between_them_A": [2.76, 2.76], "their_changes_from_the_crystal's_percent": [1.7, 1.7], "each_face's_anions_and_any_foreign_ones_inside": {"top": ["2 O on 2 cations at 2.16 Å, -1.12 e", "2 O on 4 cations at 2.37 Å, -1.21 e"], "bottom": ["2 O on 2 cations at 2.16 Å, -1.12 e", "2 O on 4 cations at 2.37 Å, -1.21 e"]}, "cell_A": [[5.427, 0.0, 0.0], [0.0, 5.427, 0.0], [0.0, 0.0, 21.5]], "fractional_positions": {"O": "0.2496 0.2533 0.6748; 0.7496 0.7533 0.6748; 0.7495 0.2531 0.5776; 0.2495 0.7531 0.5776; 0.7495 0.7532 0.5518; 0.2495 0.2532 0.5518; 0.2495 0.7534 0.4482; 0.7495 0.2534 0.4482; 0.7495 0.7535 0.4224; 0.2495 0.2535 0.4224; 0.7500 0.2538 0.3252; 0.2500 0.7538 0.3252", "Ce": "0.9993 0.0029 0.6284; 0.4993 0.5029 0.6284; 0.9995 0.5033 0.5000; 0.4995 0.0034 0.5000; 0.9994 0.0036 0.3716; 0.4994 0.5036 0.3716"}}, "run_times": ["a crystal's r²SCAN+rVV10 relaxation in VASP, with steps from PET-MAD (12 atoms): 352 s on 16 vCPUs (AMD EPYC).", "a search of the faces with the learned potential PET-MAD, 2 runs (18 atoms): 121 to 180 s each on 16 vCPUs (AMD EPYC, Intel Xeon).", "a film's r²SCAN+rVV10 relaxation in VASP, with steps from PET-MAD (18 atoms): 1,303 s on 8 vCPUs (AMD EPYC).", "relaxations with the learned potential PET-MAD (18 atoms): 62 s on 8 vCPUs (AMD EPYC).", "a film's single points in VASP, in r²SCAN+rVV10, r²SCAN, PBEsol and the LDA, with Bader's charges by critic2 (18 atoms): 452 s on 8 vCPUs (AMD EPYC).", "a film's one-shot HSE06 single point in VASP, after one in r²SCAN+rVV10 (18 atoms): 232 s on 16 vCPUs (Intel Xeon).", "a film's HSE06 single point in VASP, after one in r²SCAN+rVV10 (18 atoms): 685 s on 16 vCPUs (AMD EPYC).", "a crystal's single points in VASP, in r²SCAN+rVV10, r²SCAN, PBEsol and the LDA, with Bader's charges by critic2 (12 atoms): 243 s on 8 vCPUs (AMD EPYC).", "a crystal's one-shot HSE06 single point in VASP, after one in r²SCAN+rVV10, 2 runs (12 atoms): 156 to 158 s each on 8 vCPUs (AMD EPYC).", "a crystal's HSE06 single point in VASP, after one in r²SCAN+rVV10 (12 atoms): 1,001 s on 16 vCPUs (AMD EPYC).", "a crystal's single points in VASP, in r²SCAN+rVV10, r²SCAN, PBEsol and the LDA, with Bader's charges by critic2 (12 atoms): 230 s on 16 vCPUs (AMD EPYC).", "a crystal's HSE06 single point in VASP, after one in r²SCAN+rVV10 (12 atoms): 1,043 s on 32 vCPUs (AMD EPYC)."]}